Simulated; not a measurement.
{"series": "Ga on Sn's site in different crystals", "what_changes": "the host, in order of its band gap", "about": "These values are gathered from the members' own records, and the series may have further members that aren't given here. A pair of members is compared in the methods that have both. The methods disagree on it if two put it in opposite orders, each by more than any stated margin, and it's otherwise too close to tell if one is within that margin. Signs are counted likewise. A percentage is null where the mean size is within the margin. Agreement between methods doesn't show that they're right.", "quantities": [{"quantity": "the donor level, at which it stops being positive, in eV below the conduction-band bottom", "methods_and_checks": ["Each member is one guest atom in a supercell at one k-point, corrected for the cell's size, and usually by a larger cell in r²SCAN, which in narrow gaps has four. With VASP its structures were searched for in PBEsol and relaxed in r²SCAN, with rVV10 where that is named. The hybrids HSE06 and DD-RSH-CAM, in our DFT code, start mainly from those and from each other's, and r²SCAN's levels are set against HSE06's band edges, so the three aren't independent. Spin–orbit coupling is left out. Where an element has several sites, members may be on different ones. A value that isn't settled is left out, and the members' own records have further doubts. On 104 measured levels r²SCAN was 14% of the gap off on average, which passed our mark. It missed on 3d metals on a site and in Ge. On 105 measured levels HSE06 was 13% of the gap off on average, which passed our mark. It missed on 3d metals on a site, on interstitials and in Ge. On 98 measured levels DD-RSH-CAM was 16% of the gap off on average, which passed our mark. It missed on 3d metals on a site, on interstitials, in Ge, on single acceptors, on interstitial hydrogen and on 3d metals. The tests of the method as it's run here weren't blind: the calculation, and our rules for which values count, were refined after results on those cases had been seen, though nothing was fitted to them. In earlier blind tests against measurement, all three passed our mark on hydrogen and missed it on single donors, and r²SCAN passed it on 3d metals and missed it on single acceptors. A level in the gap is never negative, so the tally of signs says nothing here."], "members": [{"member": "SnO (P4/nmm)", "note": "A spread carrier makes it less sure in DD-RSH-CAM. None was found in r²SCAN+rVV10 and HSE06.", "DD-RSH-CAM": 0.47}, {"member": "SnO2 (P4_2/mnm)", "note": "It isn't settled in r²SCAN. In DD-RSH-CAM a state came from a start with a further trapped hole, which r²SCAN wasn't given.", "HSE06": 2.37, "DD-RSH-CAM": 2.53}, {"member": "Zn2SnO4 (P4_122)", "note": "It is (+1/−1) in HSE06 and DD-RSH-CAM. It isn't settled in r²SCAN.", "HSE06": 2.4, "DD-RSH-CAM": 2.75}], "agreement": {"margin": 0.05, "HSE06 against DD-RSH-CAM": {"on_each_member's_sign": {"agree": 2, "disagree": 0}, "on_each_pair's_order": {"agree": 0, "disagree": 0, "too_close_to_tell": 1}, "mean_difference": -0.255, "mean_absolute_difference_as_percent_of_the_mean_size": 9.7, "mean_absolute_difference_in_changes_between_members_as_percent_of_their_mean_size": 86.4}}}, {"quantity": "the acceptor level, at which it turns negative, in eV above the valence-band top", "methods_and_checks": ["Each member is one guest atom in a supercell at one k-point, corrected for the cell's size, and usually by a larger cell in r²SCAN, which in narrow gaps has four. With VASP its structures were searched for in PBEsol and relaxed in r²SCAN, with rVV10 where that is named. The hybrids HSE06 and DD-RSH-CAM, in our DFT code, start mainly from those and from each other's, and r²SCAN's levels are set against HSE06's band edges, so the three aren't independent. Spin–orbit coupling is left out. Where an element has several sites, members may be on different ones. A value that isn't settled is left out, and the members' own records have further doubts. On 104 measured levels r²SCAN was 14% of the gap off on average, which passed our mark. It missed on 3d metals on a site and in Ge. On 105 measured levels HSE06 was 13% of the gap off on average, which passed our mark. It missed on 3d metals on a site, on interstitials and in Ge. On 98 measured levels DD-RSH-CAM was 16% of the gap off on average, which passed our mark. It missed on 3d metals on a site, on interstitials, in Ge, on single acceptors, on interstitial hydrogen and on 3d metals. The tests of the method as it's run here weren't blind: the calculation, and our rules for which values count, were refined after results on those cases had been seen, though nothing was fitted to them. In earlier blind tests against measurement, all three passed our mark on hydrogen and missed it on single donors, and r²SCAN passed it on 3d metals and missed it on single acceptors. A level in the gap is never negative, so the tally of signs says nothing here."], "members": [{"member": "SnO (P4/nmm)", "note": "A hydrogen-like model gives it in r²SCAN+rVV10 and HSE06. A spread carrier makes it less sure in DD-RSH-CAM.", "r²SCAN+rVV10": 0.11, "HSE06": 0.11, "DD-RSH-CAM": 0.27}, {"member": "SnO2 (P4_2/mnm)", "note": "It rests on a trapped carrier's orbital in r²SCAN. In DD-RSH-CAM a state came from a start with a further trapped hole, which r²SCAN wasn't given.", "r²SCAN": 0.95, "HSE06": 0.7, "DD-RSH-CAM": 1.98}, {"member": "Zn2SnO4 (P4_122)", "note": "It is (+1/−1) in HSE06 and DD-RSH-CAM.", "r²SCAN": 1.2, "HSE06": 0.91, "DD-RSH-CAM": 2.03}], "agreement": {"margin": 0.05, "all methods": {"on_each_member's_sign": {"agree": 3, "disagree": 0}, "on_each_pair's_order": {"agree": 2, "disagree": 0, "too_close_to_tell": 1}}, "DD-RSH-CAM against HSE06": {"on_each_member's_sign": {"agree": 3, "disagree": 0}, "on_each_pair's_order": {"agree": 2, "disagree": 0, "too_close_to_tell": 1}, "mean_difference": 0.853, "mean_absolute_difference_as_percent_of_the_mean_size": 148.8, "mean_absolute_difference_in_changes_between_members_as_percent_of_their_mean_size": 140.0}, "r²SCAN against HSE06": {"on_each_member's_sign": {"agree": 2, "disagree": 0}, "on_each_pair's_order": {"agree": 1, "disagree": 0}, "mean_difference": 0.27, "mean_absolute_difference_as_percent_of_the_mean_size": 33.5, "mean_absolute_difference_in_changes_between_members_as_percent_of_their_mean_size": 19.0}}}, {"quantity": "formation energy from the elements at 0 K, with the Fermi level in mid-gap, in eV", "methods_and_checks": ["The guest comes from its element at 0 K, and any atom that it replaces returns to its own, so no compound limits their chemical potentials. The Fermi level is in the middle of HSE06's gap, and each method has its own lowest charge there. The elements have r²SCAN's structures and magnetic orders in each method, but for weak moments and moves worth under 0.05 eV, and any change that r²SCAN found in a larger supercell is added in each. Unless it's noted otherwise, the r²SCAN and rev-vdW-DF2 values are VASP's, shifted by our DFT code's difference from it on single points in r²SCAN. The HSE06 value comes from the same code and supercells as its levels, with no dispersion forces. The rev-vdW-DF2 value comes from single points in VASP on r²SCAN's structures and spins, at each charge within 0.5 eV of the lowest in r²SCAN. HSE06's and rev-vdW-DF2's formation energies haven't been checked against measurements."], "members": [{"member": "SnO (P4/nmm)", "r²SCAN+rVV10": 0.52, "HSE06": 0.31, "rev-vdW-DF2": 0.36}, {"member": "SnO2 (P4_2/mnm)", "note": "In DD-RSH-CAM a state came from a start with a further trapped hole, which r²SCAN wasn't given.", "r²SCAN": 1.55, "HSE06": 1.44, "rev-vdW-DF2": 1.33}, {"member": "Zn2SnO4 (P4_122)", "r²SCAN": 0.87, "HSE06": 0.77, "rev-vdW-DF2": 0.77}], "agreement": {"margin": 0.1, "all methods": {"on_each_member's_sign": {"agree": 3, "disagree": 0}, "on_each_pair's_order": {"agree": 3, "disagree": 0}}, "rev-vdW-DF2 against HSE06": {"on_each_member's_sign": {"agree": 3, "disagree": 0}, "on_each_pair's_order": {"agree": 3, "disagree": 0}, "mean_difference": -0.02, "mean_absolute_difference_as_percent_of_the_mean_size": 6.3, "mean_absolute_difference_in_changes_between_members_as_percent_of_their_mean_size": 14.2}, "r²SCAN against HSE06": {"on_each_member's_sign": {"agree": 2, "disagree": 0}, "on_each_pair's_order": {"agree": 1, "disagree": 0}, "mean_difference": 0.105, "mean_absolute_difference_as_percent_of_the_mean_size": 9.5, "mean_absolute_difference_in_changes_between_members_as_percent_of_their_mean_size": 1.5}}}]}